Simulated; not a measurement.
{"formula": "Rb2MnZr3S8", "space_group": "R3m", "property": "orbital make-up of the electronic states", "method": {"name": "r²SCAN+rVV10, with Löwdin's projections of the states", "program": "our DFT code", "known_error": "In our tests on 61 crystals, our DFT code and VASP agreed within 0.05 eV on a centre and 1 point on a share nine times in ten, but another choice of orbitals often changes a share by 10 to 60% of itself, and typically moves a centre by 0.1 eV, or by 0.3 for an early metal's d and 0.7 for a metal's p."}, "notes": ["Our DFT code projects the states on free atoms' orbitals, made orthogonal by Löwdin's method, and our own script averages over energy, so counts and shares are approximate.", "A shell's centre is the mean energy of the middle 80% of its filled states, over all its element's atoms, and its marks are the means around their 10% and 90% points. Its count includes its share of the bonds, so a formally empty shell has one too.", "Energies are from the valence-band top, and states are counted down to −12 eV, or −17 for Rb 4p, Zr 4d and S 3p. A shell may have gaps between its marks, so its centre is a mean and needn't be a level. Weight in a distant band can pull a mark far out, and the centre too.", "The shares of the highest filled and the lowest empty state are means over any states that are degenerate with them. Those within 0.3 eV can differ, since a flatter band nearby can outweigh that state.", "The rest of the states lies in shells that aren't named, such as most elements' outer s, or in no orbital, as between the atoms. Most metals' empty p shells aren't projected on, so their neighbours' counts and shares take in part of that weight.", "These states are calculated without spin–orbit coupling, which would split Rb 4p.", "The remaining notes are on the crystal's structure and ground state.", "Without a U, the gap in r²SCAN+rVV10 of a compound with moments on an open d shell can be several times too narrow.", "r²SCAN+rVV10 can choose the wrong magnetic order, or give one to a crystal that really has none."], "structure": {"cell": {"a": 7.426, "c": 24.452}, "sites": [["Rb", "3a", 0, 0, 0], ["Rb", "3a", 0, 0, 0.3473], ["Mn", "3a", 0, 0, 0.504], ["Zr", "9b", 0.1645, 0.8355, 0.8325], ["S", "3a", 0, 0, 0.2224], ["S", "3a", 0, 0, 0.7719], ["S", "9b", 0.165, 0.835, 0.1084], ["S", "9b", 0.1696, 0.8304, 0.5585]], "relaxed_in": "r²SCAN+rVV10", "starting_structure": "a calculated one from the Alexandria database"}, "values": {"filled_shells": {"Rb 4p": {"electrons_per_atom": 6.0, "centre_eV": -11.26, "lower_mark_eV": -11.6, "upper_mark_eV": -11.1}, "Mn 3d": {"electrons_per_atom": 5.3, "centre_eV": -2.62, "lower_mark_eV": -4.0, "upper_mark_eV": -0.6}, "Zr 4d": {"electrons_per_atom": 2.6, "centre_eV": null, "lower_mark_eV": null, "upper_mark_eV": -2.2}, "S 3p": {"electrons_per_atom": 4.8, "centre_eV": -2.86, "lower_mark_eV": -4.3, "upper_mark_eV": -1.4}}, "shares_within_0.3_eV_of_the_valence_band_top_percent": {"S 3p": 57, "Mn 3d": 32, "Zr 4d": 7, "the rest": 4}, "shares_within_0.3_eV_of_the_conduction_band_bottom_percent": {"Zr 4d": 76, "S 3p": 15, "Mn 3d": 1, "the rest": 8}, "shares_of_the_highest_filled_state_percent": {"S 3p": 57, "Mn 3d": 30, "Zr 4d": 10, "the rest": 2}, "shares_of_the_lowest_empty_state_percent": {"Zr 4d": 80, "S 3p": 13, "Mn 3d": 1, "the rest": 7}}, "ground_state": {"method": "r²SCAN+rVV10", "program": "our DFT code", "energy_above_hull_meV_per_atom": 14, "magnetic_order": "antiferromagnetic"}, "notes_on_the_results": {"notes": ["Part of Zr 4d lies far down, among the s bands, which pull its lower mark down to −10.7 eV, and can pull its centre too, which comes out at −4.04 eV, so neither is given as a value.", "The highest energy at which Rb 4p holds most of the states is −10.98 eV, and the next band begins 5.75 eV above that."]}, "run_times": {"this_property": ["Our DFT code, r²SCAN+rVV10 single point with density of states (28 atoms, 75 k-points, 320-point k-mesh for the density of states, spin-polarised): 8.1 min on 16 vCPUs (Intel Xeon)."]}}